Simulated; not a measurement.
{"formula": "YPO4", "space_group": "I4_1/amd", "property": "relaxed structure and ground state", "method": {"name": "SCAN", "program": "VASP 6.6.1", "in_general": "The crystal is relaxed with density functional theory in VASP, a plane-wave PAW code, using SCAN, a meta-GGA functional, with spin. DFT starts from a learned potential's guess (PET-MAD or PET-OMat) where that lies near the starting structure, and from the starting structure too where the guess goes far. A few collinear magnetic orders are tried wherever a moment survives, and the relaxation keeps the starting symmetry unless such an order lowers it. All this is at 0 K, for perfectly ordered crystals, without zero-point energy, spin–orbit coupling, a Hubbard U or long-range dispersion forces. VASP gives the energies, forces and stresses, and our own optimiser moves the atoms and the cell, with the stress corrected for the finite cutoff."}, "structure": {"origin_choice": 2, "cell": {"a": 6.889, "c": 6.016}, "sites": [["Y", "4a", 0, 0.75, 0.125], ["P", "4b", 0, 0.25, 0.375], ["O", "16h", 0, 0.0753, 0.2159]], "relaxed_in": "SCAN", "starting_structure": "a measured one from the Crystallography Open Database", "before_relaxation": {"space_group": "I4_1/amd", "origin_choice": 2, "cell": {"a": 6.882, "c": 6.018}, "sites": [["Y", "4a", 0, 0.75, 0.125], ["P", "4b", 0, 0.25, 0.375], ["O", "16h", 0, 0.0749, 0.2147]]}}, "values": {"volume_Å3_per_atom": 11.9, "density_g_per_cm3": 4.28, "formation_energy_eV_per_atom": -3.338, "band_gap_eV": 6.57, "least_direct_gap_eV": 6.78, "magnetic_order": "none"}, "measured": ["Measured at an unlisted temperature: a = 6.882 Å and c = 6.018 Å (Milligan et al., Inorganica Chimica Acta 60, 39, 1982; COD 1530427). The relaxed volume is 0.2% larger. In the measured cell, the relaxed fractional coordinates put every atom within 0.01 Å of its measured place."], "notes_on_the_results": {"notes": ["Relaxed YPO₄: space group I4_1/amd, 12 atoms in the primitive cell, 11.90 Å³ per atom, 4.28 g/cm³", "Neighbours: Y has 8 O (4 at 2.31 and 4 at 2.38 Å) [distorted YO₈ triangular dodecahedron]. P has 4 O at 1.54 Å. O has 1 P at 1.54 Å and 2 Y at 2.31 and 2.38 Å. The shortest Y–Y distance is 3.76 Å.", "Formation energy: −3.338 eV per atom, from hcp Y (space group P6_3/mmc, ferromagnetic in SCAN, unlike the real metal), black P (space group Cmce; measured enthalpies usually start from red P or else from white P, which lies higher) and O₂ molecules.", "Magnetism: no moments survive from a start with parallel spins.", "Band gap (SCAN): 6.57 eV, indirect, from Γ to a point near k = (0.36, 0.36, 0). The least direct gap is 6.78 eV, at a point near k = (0.19, 0.19, 0). Here k is in the reciprocal axes of the conventional cell."]}, "run_times": {"this_calculation": ["VASP, SCAN single point, 2 runs (12 atoms): 2.5 min (144 k-points) and 2.5 min (32 k-points, spin-polarised, light settings) on 4 vCPUs (AMD EPYC).", "The learned potential PET-OMat, finite-difference Hessian to precondition DFT's relaxation (12 atoms): 11 s on 4 vCPUs (AMD EPYC).", "VASP, SCAN relaxation (12 atoms, 32 k-points, 3 steps): 3.9 min on 4 vCPUs (AMD EPYC).", "VASP, SCAN single point with band energies (12 atoms, 4×4×4 k-mesh, bands at 102 k-points): 9.6 min on 4 vCPUs (AMD EPYC).", "Together these used 74 vCPU-minutes."]}}